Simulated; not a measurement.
{"formula": "V2Pd9Al", "space_group": "P4/mmm", "property": "magnetic moments under pressure", "method": {"name": "r²SCAN, from cells of slightly less and more volume with the shape and atoms relaxed, at 0 K", "program": "dft", "known_error": "In our tests of r²SCAN on three strongly magnetic metals, the net moment's fall with pressure was within 12% of the measured one in two of them, but three times too small in YFe₂, and in 29 crystals whose d ln m/d ln V was 1 or more, another meta-GGA found no magnetic order in half, and typically differed by a factor of two in the rest."}, "notes": ["The remaining notes are on the crystal's structure and ground state.", "r²SCAN can give a metal moments that are too large, or that the real one lacks, and can choose the wrong order."], "values": {"log_moment_slope_with_log_volume": 1.86, "hydrostatic_bulk_modulus_GPa": 184}, "structure": {"cell": {"a": 3.859, "c": 11.695}, "sites": [["V", "2g", 0, 0, 0.3292], ["Pd", "1c", 0.5, 0.5, 0], ["Pd", "2e", 0, 0.5, 0.5], ["Pd", "2h", 0.5, 0.5, 0.3337], ["Pd", "4i", 0, 0.5, 0.1678], ["Al", "1a", 0, 0, 0]], "relaxed_in": "r²SCAN", "starting_structure": "a calculated one from the Alexandria database"}, "ground_state": {"method": "r²SCAN", "program": "dft", "energy_above_hull_meV_per_atom": 4, "magnetic_order": "antiferromagnetic"}, "notes_on_the_results": {"notes": ["With 2% less and more volume (steps of 0.02 in ln V), and the shape and atoms relaxed, in the same magnetic order, the pressure changes by +3.87 and −3.49 GPa, which is a bulk modulus of 184 GPa. Each 1% of volume changes a by 0.33% and c by 0.34%.", "The integral of the spin density's size, which is 0.35 μB per atom, changes by −3.82% when squeezed and by +3.62% when stretched, so d ln m/d ln V is 1.86."]}, "run_times": {"this_property": ["r²SCAN relaxation in a fixed cell, 5 runs (24 atoms, 294 k-points, spin-polarised): from 51 s (1 step) to 3.4 min (4 steps) on 16 vCPUs, summing to 8.8 min."]}}